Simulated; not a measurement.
{"formula": "Y6Sb2As3Te", "space_group": "C2/m", "property": "Bader charges", "method": {"name": "r²SCAN+rVV10, with Bader's analysis of the density", "program": "our DFT code", "known_error": "In our tests on over 100 crystals, our DFT code's and VASP's mean charges of an element differed by 0.01 e in the median, and by about 0.3 e at most, in perchlorates, where our DFT code's match a calculation with all the electrons."}, "notes": ["A Bader charge is not an oxidation state: in a salt it's usually smaller, and in an alloy it also counts how the atoms share the space.", "Our own script averages the atoms' charges, and gives any maximum of the density on a bond between two like atoms of a non-metal or metalloid to those atoms.", "Electrons between the atoms, as in an electride, count as an atom's unless the density has a maximum there.", "The values leave out spin–orbit coupling."], "structure": {"cell": {"a": 18.494, "b": 4.215, "c": 8.496, "beta": 103.83}, "sites": [["Y", "4i", 0.1635, 0, 0.0924], ["Y", "4i", 0.1731, 0, 0.5755], ["Y", "4i", 0.4961, 0, 0.7668], ["Sb", "4i", 0.3342, 0, 0.1683], ["As", "2a", 0, 0, 0], ["As", "4i", 0.3347, 0, 0.6663], ["Te", "2c", 0, 0, 0.5]], "relaxed_in": "r²SCAN+rVV10", "starting_structure": "a calculated one from the Alexandria database"}, "values": {"mean_charges_e": {"Y": 1.77, "Sb": -1.75, "As": -1.9, "Te": -1.41}, "mean_basin_volumes_Å3": {"Y": 16.2, "Sb": 40.5, "As": 34.6, "Te": 39.5}}, "ground_state": {"method": "r²SCAN+rVV10", "program": "our DFT code", "energy_above_hull_meV_per_atom": 9, "magnetic_order": "none"}, "run_times": {"this_property": ["Our DFT code, r²SCAN+rVV10 single point with Bader charges (12 atoms, 288 k-points): 24 s on 16 vCPUs (AMD EPYC)."]}}